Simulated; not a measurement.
{"formula": "TcSO6F", "space_group": "P2_1/c", "property": "effective masses", "method": {"name": "r²SCAN+rVV10 without spin–orbit coupling or phonons, as the bare bands' conductivity masses, averaged over each edge's carriers at 300 K", "program": "The DFT code and BoltzTraP2 26.3.1"}, "notes": ["The layers lie in the bc plane.", "A carrier's mass is the harmonic mean over directions.", "The distance to the next band is the least at one k-point, among the states within 0.1 eV of the edge.", "Values are capped at 50 mₑ. A heavier mass is only rough, and the interpolation's noise can make it far too light.", "Coordinates of k are in the reciprocal axes of the conventional cell.", "The remaining notes are on the crystal's structure and ground state.", "The gap in r²SCAN+rVV10 is typically 20 to 30% too narrow, by our tests."], "caution": "Some of these results are doubtful; see the notes after them.", "values": {"electron_mass_mₑ": 16, "electron_masses_by_direction_mₑ": {"along c": 7.8, "normal to the bc plane": 20, "along b": "over 50"}, "electron_mass_within_layers_mₑ": 15, "electron_density_of_states_mass_mₑ": 18, "effective_density_of_conduction_states_at_300_K_per_cm3": 1.9e+21, "conduction_bottom_at": "zone-boundary point k = (0.5, 0, 0)", "distance_to_the_next_conduction_band_eV": 0.0, "hole_mass_mₑ": 9.9, "hole_masses_by_direction_mₑ": {"at 3° from c": 4.8, "along b": 12, "at 3° from the normal to the bc plane": "over 50"}, "hole_mass_within_layers_mₑ": 7.0, "hole_density_of_states_mass_mₑ": 13, "effective_density_of_valence_states_at_300_K_per_cm3": 1.1e+21, "valence_top_at": "near k = (0.19, 0, 0.41)", "distance_to_the_next_valence_band_eV": 0.0}, "structure": {"cell": {"a": 6.812, "b": 7.949, "c": 8.811, "beta": 97.99}, "sites": [["Tc", "4e", 0.2358, 0.1567, 0.1562], ["S", "4e", 0.4023, 0.7315, 0.5634], ["O", "4e", 0.0615, 0.1026, 0.2633], ["O", "4e", 0.1392, 0.1177, 0.974], ["O", "4e", 0.2531, 0.1337, 0.6681], ["O", "4e", 0.3377, 0.6129, 0.6713], ["O", "4e", 0.4626, 0.141, 0.3647], ["O", "4e", 0.4611, 0.6564, 0.427], ["F", "4e", 0.2148, 0.668, 0.0014]], "relaxed_in": "r²SCAN+rVV10", "starting_structure": "a calculated one from the Materials Project"}, "ground_state": {"method": "r²SCAN+rVV10", "program": "dft", "energy_above_hull_meV_per_atom": 0, "magnetic_order": "none"}, "notes_on_the_results": {"notes": ["Electrons, whose edge lies at the zone-boundary point k = (0.5, 0, 0): 7.85 mₑ along c, 19.6 normal to the bc plane and 240 along b, with a harmonic mean of 16.4. Within the layers the mass runs from 7.85 mₑ along c to 240 along b, with a harmonic mean of 15.2, or 13.6 with the heavier counted as 50. Their density-of-states mass, with all bands and valleys, is 17.8 mₑ. At the edge's own wavevector, the next band lies 0.01 eV higher. Among the states within 0.1 eV of the edge, that vertical distance falls to zero.", "Holes, whose edge lies at a point near k = (0.19, 0, 0.41): 4.85 mₑ at 3° from c, 12.3 along b and 61 at 3° from the normal to the bc plane, with a harmonic mean of 9.87. Within the layers the mass runs from 4.86 mₑ along c to 12.3 along b, with a harmonic mean of 6.96. Their density-of-states mass, with all bands and valleys, is 12.6 mₑ. At the edge's own wavevector, the next band lies 0.04 eV lower. Among the states within 0.1 eV of the edge, that vertical distance falls to zero.", "HSE06 puts the conduction bottom at zone-boundary point k = (0.5, 0.5, 0), so the electrons' masses may differ from these."], "on_the_method": {"known_error": "We have no test on bands as narrow as its electrons' and holes', whose masses depend strongly on the functional, and whose real carriers often hop as small polarons."}}, "run_times": {"this_property": ["r²SCAN+rVV10 single point with band energies, 6 runs (36 atoms, 24 k-points): from 8 s (bands at 2 k-points) to 57 s (bands at 320 k-points) on 16 vCPUs (AMD EPYC), summing to 3.0 min.", "BoltzTraP2, band interpolation and Boltzmann transport (36 atoms, 18 bands, 311 irreducible k-points): 7 s on 4 vCPUs (AMD EPYC).", "Together these used 48 vCPU-minutes."]}}